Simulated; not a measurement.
{"subject": "Diffusion of one Al adatom at a B step (with a triangular microfacet) of Os(0001)", "series": ["Adatoms at a B step (with a triangular microfacet) of Os(0001), in which the adatom changes", "Al adatoms at a B step (with a triangular microfacet) of metals' close-packed faces, in which the substrate's metal changes"], "substrate": "The cell has Os₁₀₈ and one adatom, in 8.19 × 19.40 Å at 90°, and is 24.8 Å high. It was cut from the hcp crystal (a = 2.731 Å in r²SCAN+rVV10, and r²SCAN+rVV10's c/a of 1.578), with close-packed rows along x, and its lowest 54 atoms are held. The slab is the vicinal (1 0 -1 8) face, whose straight steps have no kinks and lie only four or five rows apart. The clean slab was relaxed in each semilocal method, also from one random shake, which found nothing lower by over 0.02 eV. No other reconstruction was tried, whatever the real face does.", "method": {"r²SCAN+rVV10": "Plane-wave PAW in the DFT code, with a cutoff of 570 eV (the middle of a smooth one), 4 × 2 k-points shifted off Γ, Gaussian smearing of 0.15 eV extrapolated to zero, and a dipole correction. Sites and saddles were run without spin, unless a test of each found a lower magnetic state. Each site and saddle is converged to 0.03 eV/Å on DFT's own forces, and each saddle's DFT curvature along its path is negative or nearly zero, unless a doubt says otherwise. Forces had an SCF tolerance of 1e-6 eV an atom, which is looser than the default. Each energy had the default, and the program's search for lower electronic states.", "PBEsol": "Converged in the same way at its own lattice constant (-0.1%), with a cutoff of 420 eV. Its points began at r²SCAN+rVV10's, and it had no search of its own for other sites or paths.", "RPBE": "Converged in the same way at its own lattice constant (+1.2%), with a cutoff of 420 eV. Its points began at r²SCAN+rVV10's, and it had no search of its own for other sites or paths.", "search": "The learned potential PET-MAD-S v1.6.0, corrected to this case's 33 r²SCAN+rVV10 points, proposed the structures. From 19 unlike places it found 7 sites and traced 5 paths between sites, and 3 exchanges with one surface atom, of which DFT followed the lowest if it came within about 0.6 eV of the hops. Every energy here is DFT's, but which sites a saddle joins, and the stability of each point in other directions, rest on that corrected potential. An exchange that DFT didn't follow can still end far below the adatom's lowest site.", "left_out": "The energies have no zero-point or thermal part, and no spin–orbit coupling. The cell is neutral, and the surface has no defects but those named."}, "known_errors": ["Against 5 measured barriers along steps, r²SCAN+rVV10's median error is 35% (0.27 eV), and against 10 measured Ehrlich–Schwoebel barriers it is 0.15 eV (120% of their mean size), with 0.68 eV the worst. PBEsol's are 39% and 136%, and RPBE's 30% and 98%. Always guessing the median measured value would err by 18% and 0.05 eV (44%), so both miss our marks. It was noticed afterwards that one measured descent probably counts from a trap at the step's brink. Counted so, r²SCAN+rVV10's median error falls to 0.10 eV (85%), which still misses. Real steps have kinks, at which descent can be easier. On flat faces, mostly of metals, r²SCAN+rVV10's barriers have a median error of 26% against 87 measurements, which misses our mark of 20%.", "Against 26 measured adsorption energies of metal atoms, nearly all on metals, r²SCAN+rVV10's median error is 26% (0.53 eV; always guessing the measured median gives 15%), and it binds too strongly in 21. That misses our mark of 10%.", "A harder search from other starts, begun on another potential, was made for 7 random cases of this sort (1 slower one had not ended, and may do worse). It changed none of 27 barriers by over 0.03 eV, and 1 more had a value in only one of the searches. Rearranged structures are only met by chance, and it met one over 0.1 eV below the usual search's lowest in none of those cases.", "In 4 random cases at steps, one more layer with a finer k-mesh and more vacuum changed barriers by a mean of 0.02 eV (4% of their mean size) and at most 0.05 eV, and adsorption energies by a mean of 0.01 eV (1% or less of their mean size) and at most 0.01 eV. It changed one case's Ehrlich–Schwoebel barriers by more, from +0.09 to -0.06 eV by a hop, and from -0.07 to -0.16 by exchange. Wider terraces weren't tried. "], "meanings": "An adsorption energy is from the clean slab and the free atom, and is negative where the atom binds. The terrace's hop runs along the step, between the first and second rows behind the edge's own. A barrier for descending counts from the lowest site at the brink, or from the terrace's if the brink has none. An Ehrlich–Schwoebel barrier is the descent's saddle less that of the terrace's hop. In an exchange the adatom takes the place of an atom of the edge, and pushes it out to the step's foot. Exchange on the terrace and along the foot isn't covered, though on some (100) faces it is the terrace's easier move.", "energies_eV": {"barrier for hopping on the terrace": {"r²SCAN+rVV10": 0.284, "PBEsol": 0.256, "RPBE": 0.236}, "barrier for hopping along the step's foot": {"r²SCAN+rVV10": 0.202, "PBEsol": 0.237, "RPBE": 0.185}, "barrier for descending by a hop": {"r²SCAN+rVV10": 0.379, "PBEsol": 0.392, "RPBE": 0.317}, "Ehrlich–Schwoebel barrier, by a hop": {"r²SCAN+rVV10": 0.289, "PBEsol": 0.292, "RPBE": 0.231}, "energy at the step's foot, from the terrace": {"r²SCAN+rVV10": -0.735, "PBEsol": -0.799, "RPBE": -0.666}, "adsorption energy at the step's foot": {"r²SCAN+rVV10": -5.184, "PBEsol": -5.224, "RPBE": -4.347}}, "agreement_between_methods": ["The barrier for hopping along the step's foot spans 0.052 eV among these 3 methods, or 25% of their mean size.", "The adsorption energy at the step's foot spans 0.877 eV among these 3 methods, or 18% of their mean size.", "They agree on the sign of each energy that more than one of them gives."], "rates_per_second": {"about": "At 25, 100, 250 and 400 °C, for crossing one copy of that saddle from the site that its barrier counts from, by transition-state theory with no tunnelling or recrossing. Every method takes r²SCAN+rVV10's prefactors, which treat the adatom alone, on a held slab, as a quantum harmonic oscillator. The prefactors haven't been checked against measurements, and an error of 0.1 eV in a barrier changes a rate 49-fold at 25 °C and 5.6-fold at 400 °C.", "hopping on the terrace": {"prefactor": "4.4e12, 4.4e12, 4.4e12, 4.3e12 (from vibrations of 5.1, 5.4 and 9.8 THz at the site, and 6.7 and 9.3 THz across the saddle)", "r²SCAN+rVV10": "7.0e7, 6.4e8, 8.0e9, 3.3e10", "PBEsol": "2.1e8, 1.5e9, 1.5e10, 5.3e10", "RPBE": "4.5e8, 2.8e9, 2.3e10, 7.4e10", "fastest_over_slowest": "6.5, 4.4, 2.9, 2.3"}, "hopping along the step's foot": {"prefactor": "2.7e12, 2.7e12, 2.7e12, 2.8e12 (from vibrations of 4.1, 6.8 and 9.0 THz at the site, and 8.3 and 10.9 THz across the saddle)", "r²SCAN+rVV10": "1.0e9, 5.0e9, 3.1e10, 8.5e10", "PBEsol": "2.6e8, 1.7e9, 1.4e10, 4.6e10", "RPBE": "2.0e9, 8.6e9, 4.5e10, 1.1e11", "fastest_over_slowest": "7.6, 5, 3.2, 2.5"}, "descending by a hop": {"prefactor": "4.3e12, 4.3e12, 4.3e12, 4.2e12 (from vibrations of 4.8, 5.3 and 9.9 THz at the site, and 6.4 and 9.3 THz across the saddle)", "r²SCAN+rVV10": "1.7e6, 3.3e7, 9.5e8, 6.2e9", "PBEsol": "1.0e6, 2.2e7, 7.1e8, 4.9e9", "RPBE": "1.9e7, 2.2e8, 3.8e9, 1.8e10", "fastest_over_slowest": "19, 10, 5.3, 3.6"}}, "sites_and_saddles_in_r²SCAN+rVV10": {"terrace site": {"nearest_neighbours_A": "2 Os at 2.49, 1 Os at 2.52", "distance_beyond_the_edge's_row_A": -3.83, "height_over_the_edge's_row_A": 1.92, "most_displaced_atom_of_the_slab": "Os, by 0.08 Å", "adatom's_Bader_charge_e": 1.31, "adatom's_Hirshfeld_moment_muB": 0.0, "change_in_the_work_function_eV": -0.28, "atoms_around_the_adatom_A": "Al 0.00 0.00 0.00; Os -1.43 -0.39 -2.00; Os 1.43 -0.39 -2.00; Os 0.00 2.05 -1.46; Os 0.00 -2.65 -2.55; Os -2.75 2.00 -1.51; Os 2.75 2.00 -1.51; Os 0.00 0.90 -3.87"}, "saddle on the terrace": {"energy_over_the_terrace_site_eV": 0.284, "nearest_neighbours_A": "1 Os at 2.43, 1 Os at 2.46, 1 Os at 2.91", "distance_beyond_the_edge's_row_A": -3.31, "height_over_the_edge's_row_A": 1.99, "most_displaced_atom_of_the_slab": "Os, by 0.09 Å", "adatom's_Bader_charge_e": 1.21, "adatom's_Hirshfeld_moment_muB": 0.0, "change_in_the_work_function_eV": -0.3, "adatom's_rough_share_of_the_motion_along_the_path": 0.98, "atoms_around_the_adatom_A": "Al 0.00 0.00 0.00; Os -0.52 -0.90 -2.20; Os 0.92 1.56 -1.66; Os -1.85 1.50 -1.66; Os 2.26 -0.85 -2.19; Os -0.47 3.71 -1.21; Os -3.23 -0.83 -2.21; Os 0.89 0.42 -4.06"}, "site at the brink": {"energy_over_the_terrace_site_eV": 0.193, "nearest_neighbours_A": "1 Os at 2.46, 2 Os at 2.52", "distance_beyond_the_edge's_row_A": -1.41, "height_over_the_edge's_row_A": 1.92, "most_displaced_atom_of_the_slab": "Os, by 0.10 Å", "adatom's_Bader_charge_e": 1.28, "adatom's_Hirshfeld_moment_muB": 0.0, "change_in_the_work_function_eV": -0.3, "atoms_around_the_adatom_A": "Al 0.00 0.00 0.00; Os 0.00 1.90 -1.56; Os 1.43 -0.44 -2.02; Os -1.43 -0.44 -2.02; Os 2.74 1.82 -1.56; Os -2.74 1.82 -1.56; Os 0.00 -2.72 -2.56; Os 0.00 0.84 -3.87"}, "saddle of the descent by a hop": {"energy_over_the_terrace_site_eV": 0.573, "nearest_neighbours_A": "2 Os at 2.46", "distance_beyond_the_edge's_row_A": 1.28, "height_over_the_edge's_row_A": 1.59, "most_displaced_atom_of_the_slab": "Os, by 0.10 Å", "adatom's_Bader_charge_e": 1.09, "adatom's_Hirshfeld_moment_muB": 0.0, "change_in_the_work_function_eV": -0.16, "adatom's_rough_share_of_the_motion_along_the_path": 0.99, "atoms_around_the_adatom_A": "Al 0.00 0.00 0.00; Os -1.45 -0.86 -1.79; Os 1.44 -0.86 -1.79; Os 0.00 0.52 -3.57; Os 0.00 -3.04 -2.31; Os -1.37 2.80 -3.18; Os 1.37 2.80 -3.18"}, "site at the step's foot": {"energy_over_the_terrace_site_eV": -0.735, "nearest_neighbours_A": "1 Os at 2.53, 2 Os at 2.65, 2 Os at 2.70", "distance_beyond_the_edge's_row_A": 2.36, "height_over_the_edge's_row_A": -0.04, "most_displaced_atom_of_the_slab": "Os, by 0.13 Å", "adatom's_Bader_charge_e": 1.39, "adatom's_Hirshfeld_moment_muB": 0.0, "change_in_the_work_function_eV": -0.03, "atoms_around_the_adatom_A": "Al 0.00 0.00 0.00; Os 0.00 -0.95 -2.34; Os 1.39 1.39 -1.78; Os -1.39 1.39 -1.78; Os 1.38 -2.28 -0.46; Os -1.38 -2.28 -0.46; Os 2.74 -0.90 -2.24; Os -2.74 -0.90 -2.24; Os 0.00 3.73 -1.31; Os 0.00 1.10 -4.02"}, "saddle along the step's foot": {"energy_over_the_terrace_site_eV": -0.533, "nearest_neighbours_A": "1 Os at 2.41, 1 Os at 2.42, 2 Os at 2.82", "distance_beyond_the_edge's_row_A": 2.33, "height_over_the_edge's_row_A": 0.05, "most_displaced_atom_of_the_slab": "Os, by 0.14 Å", "adatom's_Bader_charge_e": 1.52, "adatom's_Hirshfeld_moment_muB": 0.0, "change_in_the_work_function_eV": -0.07, "adatom's_rough_share_of_the_motion_along_the_path": 0.98, "atoms_around_the_adatom_A": "Al 0.00 0.00 0.00; Os 0.00 1.49 -1.89; Os 0.00 -2.37 -0.48; Os -1.36 -0.86 -2.31; Os 1.37 -0.86 -2.31; Os -2.73 -2.28 -0.55; Os 2.74 -2.28 -0.55; Os -2.75 1.44 -1.91; Os 2.75 1.44 -1.91"}}, "clean_surface": {"work_function_eV": {"r²SCAN+rVV10": 5.12, "PBEsol": 5.12, "RPBE": 4.86}}, "free_atom": {"moment_muB": {"r²SCAN+rVV10": 1.0, "PBEsol": 1.0, "RPBE": 1.0}}, "run_times": ["r²SCAN+rVV10 relaxation of a bulk metal in the DFT code (2 atoms): 18 s on 8 vCPUs (AMD EPYC).", "r²SCAN+rVV10 relaxation of a clean slab (108 atoms): 79 s on one H100.", "search for sites and paths on the learned potential PET-MAD-S v1.6.0 (109 atoms): 379 s on 8 vCPUs (AMD EPYC).", "r²SCAN+rVV10 single points that steer the search in the DFT code, 4 runs (109 atoms): 25 to 27 s each on one H100.", "search for sites and paths on the learned potential PET-MAD-S v1.6.0, corrected to the DFT points so far, 4 runs (109 atoms): 264 to 466 s each on 8 vCPUs (AMD EPYC, Intel Xeon).", "r²SCAN+rVV10 points that settle a minimum, and its search for lower states, in the DFT code, 4 runs (109 atoms): 86 to 95 s each on one H100.", "r²SCAN+rVV10 points that settle a saddle, and its search for lower states, in the DFT code, 3 runs (109 atoms): 102 to 156 s each on one H100.", "r²SCAN+rVV10 single point of a clean slab, with the search for lower states, in the DFT code (108 atoms): 69 s on one H100.", "r²SCAN+rVV10 states of a free atom in the DFT code (1 atoms): 332 s on 8 vCPUs (AMD EPYC).", "r²SCAN+rVV10 single points for the adatom's vibrations in the DFT code, 6 runs (109 atoms): 34 to 46 s each on one H100.", "PBEsol relaxation of a bulk metal in the DFT code (2 atoms): 9 s on 8 vCPUs (AMD EPYC).", "PBEsol relaxation of a clean slab, 2 runs (108 atoms): 11 to 28 s each on one H100.", "PBEsol single point of a clean slab, with the search for lower states, in the DFT code (108 atoms): 27 s on one H100.", "PBEsol states of a free atom in the DFT code (1 atoms): 65 s on 8 vCPUs (AMD EPYC).", "PBEsol points that settle a minimum, and its search for lower states, in the DFT code, 3 runs (109 atoms): 37 to 44 s each on one H100.", "PBEsol points that settle a saddle, and its search for lower states, in the DFT code, 3 runs (109 atoms): 36 to 54 s each on one H100.", "RPBE relaxation of a bulk metal in the DFT code (2 atoms): 9 s on 8 vCPUs (AMD EPYC).", "RPBE relaxation of a clean slab, 2 runs (108 atoms): 10 to 28 s each on one H100.", "RPBE single point of a clean slab, with the search for lower states, in the DFT code (108 atoms): 32 s on one H100.", "RPBE states of a free atom in the DFT code (1 atoms): 41 s on 8 vCPUs (AMD EPYC).", "RPBE points that settle a minimum, and its search for lower states, in the DFT code, 3 runs (109 atoms): 36 to 41 s each on one H100.", "RPBE points that settle a saddle, and its search for lower states, in the DFT code, 3 runs (109 atoms): 37 to 64 s each on one H100."]}